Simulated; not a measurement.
{"formula": "Sc3FeSi3", "space_group": "C2/m", "property": "surface energy and work function", "of": {"face": "(0 0 1)", "termination": "ScSi, with Sc at 1.79 Å beneath it as cut"}, "method": {"name": "r²SCAN on a slab", "program": "dft", "known_error": "In our r²SCAN tests on four faces of Fe and Ni, work functions were 0.25 to 1.0 eV too low, and Fe's mean surface energy matched measurement; other magnets' are untested."}, "notes": ["The slab was started in the crystal's magnetic order, and no other was tried at the face.", "The surface stress is rough: in our test on one face of a metal, it went from 0.8 to 1.9 N/m with the mesh and the thickness.", "The moments are sizes, for each element's outermost atoms, however deep those lie. Each is within a sphere whose radius is about 0.4 of its atom's shortest bond, so a change in that bond at the face changes the value by that alone.", "The cut breaks 25.4 Sc–Sc (3.32 to 3.68 Å), 20.3 Sc–Si (2.77 Å) and 5.1 Si–Si (2.44 Å) bonds per nm², for the two new faces together.", "The slab is bare and stoichiometric. A learned potential (PET-OMat) chose its cut and starting positions, from which r²SCAN relaxed it. A reconstruction may have been missed, and no other thickness was tried.", "The remaining notes are on the crystal's structure and ground state.", "r²SCAN puts the magnetic metals Cr, Fe and Co too low in energy beside many of their compounds, so one that has been made can seem unstable, most of all where that element is among its competing phases.", "r²SCAN can give a metal moments that are too large, or that the real one lacks, and can choose the wrong order."], "structure": {"cell": {"a": 9.893, "b": 3.977, "c": 12.861, "beta": 110.77}, "sites": [["Sc", "4i", 0.0251, 0, 0.3778], ["Sc", "4i", 0.1002, 0, 0.9204], ["Sc", "4i", 0.2457, 0, 0.2265], ["Fe", "4i", 0.2562, 0, 0.5879], ["Si", "4i", 0.365, 0, 0.4549], ["Si", "4i", 0.382, 0, 0.9251], ["Si", "4i", 0.4536, 0, 0.7618]], "relaxed_in": "r²SCAN", "starting_structure": "a calculated one from the Open Quantum Materials Database", "slab": {"atoms": 28, "thickness_A": 24.1, "surface_cell": {"a": 3.98, "b": 5.33, "gamma": 68.1}}}, "values": {"surface_energy_J_per_m2": 1.49, "work_function_eV": 3.65, "tensile_surface_stress_averaged_over_directions_N_per_m": 1.7, "outer_atoms_move_out_from_slab_middle_A": {"Sc": -0.02, "Si": 0.06}, "moment_within_spheres_of_topmost_atoms_μB": {"Fe": 1.75}, "their_moment_within_spheres_in_the_crystal_μB": {"Fe": 1.72}}, "ground_state": {"method": "r²SCAN", "program": "dft", "energy_above_hull_meV_per_atom": 2, "magnetic_order": "antiferromagnetic"}, "notes_on_the_results": {"notes": ["Another cut of this face gives 1.52 J/m², as the mean of its two sides."]}, "run_times": {"this_property": ["The learned potential PET-OMat, first guess at the structure, which DFT may not use (28 atoms): 14 s on 4 vCPUs (AMD EPYC).", "The learned potential PET-OMat, screening and relaxations of candidate slabs, 4 runs: from 55 s (at most 96 atoms, 1 face) to 5.1 min (at most 96 atoms, 9 faces) on 16 vCPUs (AMD EPYC), summing to 11 min.", "r²SCAN relaxation in a fixed cell, 4 runs (spin-polarised, cell with vacuum): from 1.8 min (28 atoms, 100 k-points, 5 steps) to 18 min (84 atoms, 20 k-points, 6 steps) on 16 vCPUs, summing to 26 min.", "r²SCAN single point, 7 runs (spin-polarised): from 71 s (28 atoms, 588 k-points) to 9.8 min (84 atoms, 42 k-points, cell with vacuum) on 16 vCPUs, summing to 24 min.", "Together these used 16 vCPU-hours.", "These runs were for 4 cuts of its faces together."]}}